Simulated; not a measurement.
{"formula": "Ti3GeC2", "space_group": "P6_3/mmc", "property": "a first look at the mean thermal expansion and, from orthorhombic up, each axis's", "method": {"name": "quasi-harmonic phonons in a learned potential, starting from the crystal as relaxed in r²SCAN", "program": "the learned potential PET-OMat", "settings": {"potential": "PET-OMat"}, "run_in": "PET-OMat", "by_quantity": ["bulk modulus: PET-OMat, Reuss's bound at 300 K, on a structure that the potential relaxed and DFT didn't", "Grüneisen parameter: PET-OMat, quasi-harmonic to first order, on a structure that the potential relaxed and DFT didn't, at 300 K", "heat capacity: PET-OMat, quasi-harmonic to first order, at constant pressure, on a structure that the potential relaxed and DFT didn't, at 300 K", "linear thermal expansion: PET-OMat, quasi-harmonic to first order, on a structure that the potential relaxed and DFT didn't, at 300 K; a mean over directions", "mean linear thermal expansion: PET-OMat, quasi-harmonic to first order, on a structure that the potential relaxed and DFT didn't; a mean over directions"], "in_general": "The potential, not DFT, relaxes the crystal, whose phonons are calculated with it pulled and pushed. Grüneisen's relation gives the expansion, at the volume of 0 K. A potential's phonons can change erratically with strain. Which axis expands most is often wrong. The potential gives the forces and stresses. Our own scripts relax the crystal and take its compliance and force constants by finite differences, phonopy interpolates those, and the scripts sum over the modes.", "caveats": ["This first-order formula was chosen here over the full quasi-harmonic one because it matched measured expansions better, and this crystal may have been among those compared."]}, "values": {"mean_linear_thermal_expansion_at_300_K_by_a_learned_potential_in_10⁻⁶/K": 6.6, "mean_linear_thermal_expansion_from_300_to_1000_K_by_a_learned_potential_in_10⁻⁶/K": 7.8, "mean_Grüneisen_parameter_at_300_K_by_a_learned_potential": 1.29, "thermal_pressure_coefficient_at_300_K_by_a_learned_potential_in_MPa/K": 3.26, "Reuss_bulk_modulus_at_300_K_by_a_learned_potential_in_GPa": "161.3 (and 169.8 at 0 K without vibrations)", "heat_capacity_at_constant_pressure_at_300_K_by_a_learned_potential_in_J/(K·mol_of_atoms)": 19.2, "thermal_expansion_along_a_at_300_K_by_a_learned_potential_in_10⁻⁶/K": 9.4, "thermal_expansion_along_b_at_300_K_by_a_learned_potential_in_10⁻⁶/K": 9.4, "thermal_expansion_along_c_at_300_K_by_a_learned_potential_in_10⁻⁶/K": 1.1}, "structure": {"cell": {"a": 3.09, "c": 17.803}, "sites": [["Ti", "2a", 0, 0, 0], ["Ti", "4f", "1/3", "2/3", 0.1328], ["Ge", "2b", 0, 0, 0.25], ["C", "4f", "1/3", "2/3", 0.572]], "relaxed_in": "r²SCAN", "starting_structure": "a calculated one from the Materials Project"}, "notes_on_the_results": {"notes": ["Thermal expansion, quasi-harmonic to first order, in the learned potential PET-OMat, which learned PBE. The potential itself relaxed the crystal, to 12.41 Å³ per atom, and every value here is for that structure, which DFT didn't relax. The phonons are on a dense mesh, with the crystal pulled and pushed a little. The axes are those of its cell in P6_3/mmc, with a = 3.10 and c = 17.90 Å. The values along them are very unsure: the length of our pulls alone can part two equivalent directions by 10 × 10⁻⁶/K, as it did when hcp Zr was treated as orthorhombic. It leaves out electrons, spins, defects, melting and other changes of phase, and any anharmonicity beyond the modes' shift with strain.", "At 300 K the mean linear coefficient is 6.6 × 10⁻⁶/K: 9.4 across c and 1.1 along c. The mean coefficient is 2.5 at 100 K, 5.3 at 200 K, 7.3 at 400 K, 7.7 at 500 K, 8.0 at 700 K, 8.3 at 1000 K and 8.3 at 1300 K, and averages 7.8 from 300 to 1000 K. The modes and the stiffness are kept as at 0 K, so a real crystal's coefficient usually rises further when hot.", "At 300 K the coefficient is the mean Grüneisen parameter, 1.29, times the heat capacity, 2.53 J/(K cm³), over three times the bulk modulus, 164.1 GPa by Reuss's bound, all at the volume that zero-point motion gives at 0 K. The first two multiply to the thermal pressure coefficient, by which the pressure rises at fixed volume: 3.26 MPa/K.", "The lowest third of the modes, at 173 cm⁻¹ on average and with 49% of their kinetic energy on Ti, have a Grüneisen parameter of 1.28, and add 2.7 × 10⁻⁶/K to the mean coefficient. For the middle third (307 cm⁻¹, 95% on Ti) those are 1.45 and 2.7, and for the highest (608 cm⁻¹, 94% on C) 1.03 and 1.2.", "If the cell were held, the thermal pressure would grow by 4.06 across c and 1.91 along c, in MPa/K. The compliances that turn that into strain, at the volume of 0 K, are S₁₁ + S₁₂ = 2.66, S₁₃ = −0.75 and S₃₃ = 3.76 per TPa.", "Zero-point motion changes the static crystal's volume by +0.63%, and warming to 300 K by a further +0.33%. That takes the bulk modulus from the static crystal's 169.8 GPa to 161.3. The heat capacity at 300 K is 19.0 J/(K·mol of atoms) at constant volume, and 19.2 at constant pressure."], "on_the_method": {"caveats": ["The phonons are on a dense mesh, with the crystal pulled and pushed a little. The axes are those of its cell in P6_3/mmc, with a = 3.10 and c = 17.90 Å. The values along them are very unsure: the length of our pulls alone can part two equivalent directions by 10 × 10⁻⁶/K, as it did when hcp Zr was treated as orthorhombic. It leaves out electrons, spins, defects, melting and other changes of phase, and any anharmonicity beyond the modes' shift with strain."]}}, "run_times": {"this_calculation": ["The learned potential PET-OMat, relaxation (12 atoms): 6 s on 4 vCPUs (AMD EPYC).", "The learned potential PET-OMat, relaxation, and quasi-harmonic phonons in supercells (12-atom unit cell): 2.1 min on 4 vCPUs (AMD EPYC).", "Together these used 9.0 vCPU-minutes."]}}